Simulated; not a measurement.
{"formula": "Ca2MgIn", "space_group": "Cmcm", "property": "optical response and colour of a metal", "method": {"name": "r²SCAN", "program": "dft", "known_error": "In our tests on 21 metals, its reflectance near 633 nm missed the measured one by 4 percentage points in the median, but by 19 to 28 in copper, TiN and AuAl₂, and in an earlier test by 38 in VN."}, "notes": ["The spectrum is that of independent particles, without local fields or spin–orbit coupling. The free electrons' damping isn't calculated, but taken as 0.1 eV. The transitions between bands are smeared by 0.1 eV, and their lifetimes, which would smooth peaks and dips, are left out.", "A reflectance is a flat surface's at normal incidence, and the colour is that of its mirror reflection in daylight. They and ε are means over polarisations. The film is free-standing and has that mean ε, and the sunlight is AM1.5G. The sphere is far smaller than the wavelength, and a value for a range is a mean over photon energy.", "The lowest plasmon is taken as the first energy at which ε₁ rises through zero with an ε₂ under 2, or under 5 if that zero is sharp. The strongest peak of energy loss can lie far higher. Over 8 eV ε₁ often grazes zero, so the plasmon can be many eV wide, and another zero could have counted. Its energy hasn't been tested against measurement."], "caution": "The crystal's structure or ground state is in some doubt; see the notes after the results.", "values": {"unscreened_plasma_energy_of_free_electrons_eV": 3.17, "least_unscreened_plasma_energy_over_polarisations_eV": 2.75, "polarisation_of_plasmon_and_onset": "along a", "lowest_plasmon_eV": 10.54, "interband_onset_eV": null, "reflectance_percent": {"450 nm": 60, "550 nm": 66, "633 nm": 68, "650 nm": 68}, "permittivity_at_633_nm": {"ε1": -10, "ε2": 12}, "interband_ε2": {"0.5 eV": 80, "0.75 eV": 56, "1 eV": 41, "1.25 eV": 27, "1.5 eV": 23, "2 eV": 11, "3 eV": 4.7, "5 eV": 4.5}, "plasmonic_quality_−ε1/ε2_at_633_nm": 0.87, "colour_CIELAB": {"L*": 85, "a*": 0, "b*": 6, "C*": 6}, "sunlight_absorbed_by_an_opaque_piece_percent": 34, "daylight_through_a_10_nm_film_percent": 39, "width_of_hyperbolic_range_eV": 0.0, "absorption_of_a_small_sphere_in_water_um2_per_um3": {"400 to 700 nm": 35, "700 to 1350 nm": 4.7}, "mean_interband_ε2_from_800_to_2500_nm": 43}, "structure": {"cell": {"a": 9.735, "b": 8.263, "c": 5.973}, "sites": [["Ca", "8g", 0.182, 0.3538, 0.25], ["Mg", "4a", 0, 0, 0], ["In", "4c", 0, 0.6937, 0.25]], "relaxed_in": "r²SCAN", "starting_structure": "a guess, made by putting other elements into another crystal's structure, and relaxing or resizing it with learned potentials"}, "ground_state": {"method": "r²SCAN", "program": "dft", "energy_above_hull_meV_per_atom": 1, "magnetic_order": "none"}, "notes_on_the_results": {"notes": ["The free electrons' plasma energy is 3.17 eV (3.6 along a, 2.7 along b and 3.1 along c). The plasmon is given for light polarised along a, where the crystal conducts best. That polarisation's ε₁ first rises through zero at 1.11 eV, but with an ε₂ of 22 that is too damped to count as a plasmon. The lowest zero that is sharp, or has little loss, is the plasmon at 10.54 eV.", "Up to 8 eV, the mean ε₂ of the transitions between bands has local peaks of 83 at 0.5 eV and 5.3 at 4.7 eV. For light polarised along a, the ε₂ of the transitions between bands is already over 1 at 0.3 eV, the lowest energy that is looked at, so no onset is given. A clear window, in which it stays under 1 just above the plasmon, is looked for only where the plasmon lies under 5 eV.", "At 633 nm, by axis, ε is −6.0 + 13i along a, −13 + 7.6i along b and −12 + 15i along c. Depending on the polarisation, it reflects 58% along a, 77% along b and 68% along c, a contrast of 20 points by the unrounded values.", "The absorption of a small sphere of it in water has no strong, clear peak between 0.5 and 5 eV, but rises to 112 μm² per μm³ by 5 eV. The sphere's plasmon needs ε₁ near −3.5 and a small ε₂.", "From 1.11 eV to 1.40 eV, ε₁ is negative for one polarisation and positive for another, and that is the widest of several such stretches. But to count as hyperbolic it has to be larger in size than ε₂ in both, and no such range is 0.05 eV wide. Within that stretch it comes nearest at 1.24 eV, where ε is 3.3 + 23i along a, −29 + 25i along b and −18 + 34i along c.", "The remaining notes are on the crystal's structure and ground state.", "Learned potentials relaxed some other structures of this formula and put them higher, and DFT didn't calculate them, so one may still be lower."]}, "run_times": {"this_property": ["r²SCAN single point with independent-particle optics (8 atoms, 288 k-points, 144-point k-mesh for the optics, 130 bands, k·p interpolation between the k-points): 67 s on 4 vCPUs (Intel Xeon)."]}}